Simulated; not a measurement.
{"formula": "K2SrZrTe4", "space_group": "P2/m", "property": "refractive index and optical absorption", "method": {"name": "r²SCAN+rVV10 by independent particles, moved to HSE06's gap, without excitons, local fields, phonons or spin–orbit coupling", "program": "dft", "known_error": "In our tests on 54 crystals with direct gaps over 1.2 eV, it missed the refractive index measured below the gap by 3% on average, while Abbe numbers were about a quarter too high, and absorption near the edge was often only half the measured."}, "notes": ["If p, d or f levels of Te form a band edge, spin–orbit coupling mixes them, which can brighten a weak or forbidden transition, though not one that parity forbids, and can shrink the spread between polarisations.", "The remaining notes are on the crystal's structure and ground state.", "The ground state's two gaps alone don't show whether spin–orbit coupling has inverted the bands.", "With spin–orbit coupling a gap in r²SCAN+rVV10 is usually too narrow, unless the bands are inverted, so it needn't be nearer the real one than the gap without."], "caution": "Some of these results are doubtful; see the notes after them.", "structure": {"cell": {"a": 7.933, "b": 4.433, "c": 8.44, "beta": 106.98}, "sites": [["K", "1a", 0, 0, 0], ["K", "1e", 0.5, 0.5, 0], ["Sr", "1f", 0, 0.5, 0.5], ["Zr", "1g", 0.5, 0, 0.5], ["Te", "2m", 0.2705, 0, 0.7144], ["Te", "2n", 0.2902, 0.5, 0.2953]], "relaxed_in": "r²SCAN+rVV10", "starting_structure": "a calculated one from the Alexandria database"}, "values": {"refractive_index_at_long_wavelengths": 2.73, "electronic_permittivity": 7.43, "refractive_index_at_589_nm": 3.73, "refractive_index_at_589_nm_by_polarisation": {"at 30° from c": 3.2, "along b": 3.9, "at 13° from a": 4.05}, "birefringence_at_long_wavelengths": 0.41, "birefringence_at_589_nm": 0.853, "abbe_number": null, "onset_of_direct_absorption_at_1_per_μm_eV": 0.96, "onset_above_band_gap_eV": 0.12, "onset_of_direct_absorption_at_10_per_μm_eV": 2.12, "direct_absorption_at_589_nm_per_μm": 8.3, "efficiency_of_an_ideal_solar_cell_0.5_μm_thick_by_direct_absorption_percent": 23.1}, "ground_state": {"method": "r²SCAN+rVV10", "program": "dft", "energy_above_hull_meV_per_atom": 28, "magnetic_order": "none"}, "notes_on_the_results": {"notes": ["Every transition is moved up by 0.36 eV, which makes the least direct gap 0.85 eV, as in HSE06. That is also its band gap.", "The transition across r²SCAN+rVV10's least direct gap, at Γ, is weak: its Kane energy 2|p|²/m is 0.20 eV, as a mean over polarisations. The first transition at that point whose mean Kane energy is 1 eV or more lies 1.24 eV higher.", "Some polarisation reaches 1 per μm at 0.87 eV, and at 1.96 eV all of them do, a spread of 1.09 eV. The first polarisation lies along b and the last at 37° from c, 90° apart. In between, the strongest absorption falls back to 1.2 per μm, at 1.77 eV.", "Up to 8 eV, the mean ε₂, smoothed by 0.1 eV, has peaks of 1.2 at 1.4 eV, 11 at 2.4 eV, 5.5 at 4.0 eV and 6.7 at 5.2 eV.", "Light of 589 nm lies above the direct gap, so the index there is the real part of a complex one, which we haven't tested and which can change fast with the wavelength. The mean index doesn't rise from 656 nm to 486, where it is 3.28 and 2.65, so it has no Abbe number.", "Sunlight (AM1.5G) offers 52.4 mA/cm² above the band gap of 0.85 eV, of which a film 500 nm thick on a mirror, with no reflection at its front, absorbs 45.2. With only the radiative loss of a perfect absorber with that gap, a film's efficiency would be 23.1%.", "Spin–orbit coupling, which is left out, narrows the least direct gap by 0.21 eV, and may move the onsets by as much. The absorption at 589 nm could then be much stronger.", "The onsets share the error of HSE06's gap. In our tests on 27 semiconductors to which it gave under 1 eV, HSE06 missed the measured gap by 0.2 eV on average.", "The remaining notes are on the crystal's structure and ground state.", "In r²SCAN+rVV10, a gap as narrow as this crystal's is often half the real one, or less."]}, "run_times": {"this_property": ["HSE06 single point with band energies (8 atoms, 54 k-points, bands at 4 k-points): 18 s on 16 vCPUs (Intel Xeon).", "r²SCAN+rVV10 single point with independent-particle optics (8 atoms, 120 k-points, 60-point k-mesh for the optics, 111 bands, k·p interpolation between the k-points): 1.9 min on 4 vCPUs (Intel Xeon).", "r²SCAN+rVV10 single point with independent-particle optics (8 atoms, 120 k-points, 1 k-point for the optics, 22 empty bands): 60 s on 4 vCPUs (Intel Xeon).", "Together these used 16 vCPU-minutes."]}}